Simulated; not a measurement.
{"formula": "Na2PdTeO6", "space_group": "P-31c", "property": "spin–orbit splittings at the band edges", "method": {"name": "r²SCAN with spin–orbit coupling", "program": "dft", "known_error": "In our tests on 11 semiconductors with no atom heavier than tellurium, r²SCAN's split-off energies were typically 5% under the measured ones (in Carrier and Wei, arXiv:cond-mat/0403409), while its gaps are usually too narrow, and its spin splittings have had only one test against measurement (Sakano et al., arXiv:1205.3005)."}, "notes": ["The bands, and so the gap, were made self-consistent with spin–orbit coupling, with no atom moved.", "The crystal has an inversion, which with time reversal keeps every level twofold, so no band's spins are split.", "Coordinates of k are in the reciprocal axes of the conventional cell.", "The remaining notes are on the crystal's structure and ground state.", "In our tests on compounds of Rh, Ir, Pd, Pt or Au with oxygen or a halogen, the gap in r²SCAN was typically 30 to 50% narrower than HSE06's, which may itself be too wide."], "structure": {"cell": {"a": 5.219, "c": 10.478}, "sites": [["Na", "4f", "1/3", "2/3", 0.5346], ["Pd", "2c", "1/3", "2/3", 0.25], ["Te", "2a", 0, 0, 0.25], ["O", "12i", 0.0367, 0.3256, 0.1456]], "relaxed_in": "r²SCAN", "starting_structure": "a guess, made by putting other elements into another crystal's structure, and relaxing or resizing it with learned potentials"}, "values": {"r²SCAN_gap_without_the_coupling_eV": 2.1, "r²SCAN_gap_with_the_coupling_eV": 2.08, "valence_top_at": "near k = (0.67, −0.33, 0.25)", "conduction_bottom_at": "near k = (0.67, −0.33, 0.25)", "valence_spin_splitting_meV": 0, "valence_spin_splitting_coefficient_α_eV_Å": 0, "conduction_spin_splitting_meV": 0, "conduction_spin_splitting_coefficient_α_eV_Å": 0}, "ground_state": {"method": "r²SCAN", "program": "dft", "energy_above_hull_meV_per_atom": 0, "magnetic_order": "none"}, "notes_on_the_results": {"notes": ["Without the coupling, neither edge is a threefold level that lies clear of the other bands, so no split-off energy is given."]}, "run_times": {"this_property": ["r²SCAN+SOC single point with band energies (20 atoms, 48 k-points, with a search for the band edges over many further k-points): 14 s on 16 vCPUs (Intel Xeon)."]}}